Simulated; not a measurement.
{"formula": "Ag2CrO4", "space_group": "Pnma", "property": "dielectric response", "method": {"name": "r²SCAN perturbation theory, at 0 K", "program": "dft", "known_error": "In our tests against measurements, in r²SCAN, electronic permittivities over 5, in transition metals' compounds, were typically 16% too high (12 crystals), and static ones under 20 in those compounds were 13% off (10, mostly measured at room temperature)."}, "notes": ["In our tests on crystals that have gaps under 1.5 eV and no Pb or Bi, the electronic permittivity was up to 40% off.", "The indices and the reflectance, at normal incidence, hold well below the gap and above the vibrations, and the polarisability is by Clausius and Mossotti's relation. A single permittivity is a mean over directions, and the single index and the reflectance follow from the mean electronic permittivity. The principal indices are listed lowest first, and the birefringence is their spread.", "Tensors have x along a and y in the plane of a and b, and a Born tensor is that of the atom at its site's listed position, with a row for each direction of the field. An element's sites are numbered in the structure's order.", "The listed frequencies are harmonic, at Γ and transverse, with each degenerate set given once. Stability away from Γ wasn't calculated.", "The remaining notes are on the crystal's structure and ground state.", "The gap in r²SCAN is typically 20 to 30% too narrow, by our tests."], "caution": "Some of these results are doubtful; see the notes after them.", "structure": {"cell": {"a": 10.028, "b": 6.942, "c": 5.51}, "sites": [["Ag", "4a", 0, 0, 0], ["Ag", "4c", 0.1355, 0.25, 0.5086], ["Cr", "4c", 0.3176, 0.25, 0.0223], ["O", "4c", 0.1534, 0.25, 0.0782], ["O", "4c", 0.3496, 0.25, 0.729], ["O", "8d", 0.1152, 0.5566, 0.6482]], "relaxed_in": "r²SCAN", "starting_structure": "a measured one from the Crystallography Open Database"}, "values": {"static_permittivity": 11.6, "electronic_permittivity": 6.24, "ionic_permittivity": 5.4, "refractive_index": 2.5, "principal_refractive_indices": [2.44, 2.503, 2.551], "birefringence": 0.111, "reflectance_below_the_gap": 0.183, "electronic_polarisability_Å3_per_formula_unit": 14.6, "static_permittivity_tensor": [[12.8, 0, 0], [0, 10.9, 0], [0, 0, 11.2]], "electronic_permittivity_tensor": [[6.26, 0, 0], [0, 6.51, 0], [0, 0, 5.95]], "born_charges_e": [{"site": "Ag1", "mean": 1.18, "tensor": [[1.23, 0.07, 0], [0.04, 1.12, -0.01], [0.26, -0.18, 1.18]]}, {"site": "Ag2", "mean": 1.2, "tensor": [[1.14, 0, 0.07], [0, 1.22, 0], [0.26, 0, 1.25]]}, {"site": "Cr", "mean": 3.74, "tensor": [[3.66, 0, -0.25], [0, 4.08, 0], [-0.49, 0, 3.49]]}, {"site": "O1", "mean": -1.5, "tensor": [[-3.01, 0, 0.59], [0, -0.65, 0], [0.38, 0, -0.82]]}, {"site": "O2", "mean": -1.6, "tensor": [[-0.8, 0, 0.68], [0, -0.68, 0], [0.71, 0, -3.31]]}, {"site": "O3", "mean": -1.52, "tensor": [[-1.11, -0.82, 0.48], [-1.01, -2.55, 0.95], [0.24, 0.8, -0.89]]}], "infrared_active_frequencies_cm-1": [37, 41, 47, 49, 57, 57, 66, 77, 79, 80, 98, 127, 134, 139, 147, 155, 175, 180, 193, 254, 343, 347, 357, 365, 375, 387, 395, 412, 816, 819, 842, 842, 850, 855, 874], "permittivity_that_each_adds": [0.51, 0.45, 0.29, 0.03, 0.01, 0.06, 1.08, 0.24, 0.04, 0.27, 0.27, 0.28, 0.22, 0.07, 0.13, 0.13, 0.25, 0.11, 0.05, 0.01, 0.0, 0.0, 0.01, 0.01, 0.01, 0.02, 0.0, 0.0, 0.0, 0.13, 0.0, 0.13, 0.32, 0.26, 0.01], "other_optical_frequencies_cm-1": [10, 35, 36, 41, 45, 48, 50, 55, 65, 84, 104, 119, 124, 131, 134, 136, 144, 153, 160, 168, 178, 183, 231, 242, 243, 341, 342, 343, 343, 344, 357, 364, 370, 378, 385, 392, 408, 800, 814, 839, 846, 862, 865, 865, 874, 888], "highest_polar_longitudinal_frequency_cm-1": 911}, "ground_state": {"method": "r²SCAN", "program": "dft", "energy_above_hull_meV_per_atom": 0, "magnetic_order": "none"}, "notes_on_the_results": {"notes": ["The k-mesh may be coarse for the vibrations. It wasn't refined further, since a small error in their forces would change the static permittivity by under 4%.", "Of the 5.40 that the ions add to the mean permittivity, 1.08 comes from the vibration at 66 cm⁻¹ (kinetic energy 60% Ag, 26% O and 13% Cr), 0.51 from that at 37 cm⁻¹ (89% Ag) and 0.45 from that at 41 cm⁻¹ (95% Ag). The polar vibrations' mean frequency, weighted by what each adds and taken over inverse squares, is 66 cm⁻¹.", "The lowest optical vibration's kinetic energy is 53% Ag, 28% O and 19% Cr, and the highest one's 71% O and 29% Cr.", "The lowest frequency is too near zero to tell whether the crystal would distort, since for such a vibration a real one under 20 cm⁻¹ can't be told from an imaginary one.", "The structure's symmetry forbids piezoelectricity."]}, "run_times": {"this_property": ["r²SCAN DFPT Γ-point phonons, permittivity and Born charges with their ground state (28 atoms, 54 k-points, further k-points of its own for the field's response): 1.8 min on 16 vCPUs (AMD EPYC)."]}}